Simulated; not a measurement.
{"formula": "Ba4Bi2S", "space_group": "I4/mmm", "property": "infrared spectrum", "method": {"name": "r²SCAN+rVV10, from the harmonic vibrations at Γ and the Born charges, with the response to a field in r²SCAN", "program": "dft", "known_error": "In our tests of r²SCAN on 200 measured infrared and Raman lines of 41 crystals, half of the frequencies were within 1.6% and nine in ten within 7%, soft ones worst, but no intensity was compared with a measurement."}, "notes": ["By symmetry, the optical modes are 2A1g + 2Eg, seen in Raman spectra alone; 3A2u + 4Eu, seen in infrared spectra alone; and B2u, seen in neither.", "Only a few kinds of bond are examined in naming a mode's motion, so it may also stretch others.", "The lines are at their harmonic, transverse frequencies, and a negative one is imaginary. Stability away from Γ wasn't calculated. Intensities are areas, averaged over directions and for a mole of the formula as it's written. A relative one has the largest as 100, and is null where symmetry forbids the line. Brackets give the direction of the field that is absorbed. Only the main shares of the kinetic energy are given.", "The remaining notes are on the crystal's structure and ground state.", "The ground state's two gaps alone don't show whether spin–orbit coupling has inverted the bands.", "Without spin–orbit coupling, the gap in r²SCAN+rVV10 of a compound of Pb, Bi or Po can be far wider than the real one, as it is in PbTe and Bi₂Te₃.", "With spin–orbit coupling a gap in r²SCAN+rVV10 is usually too narrow, unless the bands are inverted, so it needn't be nearer the real one than the gap without."], "caution": "Some of these results are doubtful; see the notes after them.", "structure": {"cell": {"a": 5.806, "c": 18.372}, "sites": [["Ba", "4c", 0, 0.5, 0], ["Ba", "4e", 0, 0, 0.1773], ["Bi", "4e", 0, 0, 0.3672], ["S", "2a", 0, 0, 0]], "relaxed_in": "r²SCAN+rVV10", "starting_structure": "a calculated one from the Open Quantum Materials Database"}, "values": {"infrared_active_lines": 7, "strongest_line_cm-1": 281, "its_intensity_km_per_mol": 752, "total_intensity_km_per_mol": 1910, "highest_polar_longitudinal_frequency_cm-1": 293, "lines": [{"frequency_cm-1": -19, "symmetry": "Eu (⊥ c)", "relative_intensity": 36, "raman_active": false, "kinetic_energy": "Ba 73%, Bi 27%"}, {"frequency_cm-1": 31, "symmetry": "Eg", "relative_intensity": null, "raman_active": true, "kinetic_energy": "Bi 64%, Ba 36%"}, {"frequency_cm-1": 32, "symmetry": "B2u", "relative_intensity": null, "raman_active": false, "kinetic_energy": "Ba 100%"}, {"frequency_cm-1": 45, "symmetry": "Eg", "relative_intensity": null, "raman_active": true, "kinetic_energy": "Ba 64%, Bi 36%"}, {"frequency_cm-1": 48, "symmetry": "Eu (⊥ c)", "relative_intensity": 45, "raman_active": false, "kinetic_energy": "Ba 75%, Bi 25%"}, {"frequency_cm-1": 71, "symmetry": "A2u (∥ c)", "relative_intensity": 35, "raman_active": false, "kinetic_energy": "Ba 58%, Bi 36%"}, {"frequency_cm-1": 73, "symmetry": "A1g", "relative_intensity": null, "raman_active": true, "kinetic_energy": "Bi 86%"}, {"frequency_cm-1": 73, "symmetry": "Eu (⊥ c)", "relative_intensity": 6, "raman_active": false, "kinetic_energy": "Ba 77%, S 18%"}, {"frequency_cm-1": 98, "symmetry": "A1g", "relative_intensity": null, "raman_active": true, "kinetic_energy": "Ba 86%"}, {"frequency_cm-1": 101, "symmetry": "A2u (∥ c)", "relative_intensity": 0, "raman_active": false, "kinetic_energy": "Ba 58%, Bi 22%, S 20%"}, {"frequency_cm-1": 111, "symmetry": "A2u (∥ c)", "relative_intensity": 32, "raman_active": false, "kinetic_energy": "S 71%, Ba 29%", "motion": "stretches Ba–S"}, {"frequency_cm-1": 281, "symmetry": "Eu (⊥ c)", "relative_intensity": 100, "raman_active": false, "kinetic_energy": "S 79%, Ba 21%", "motion": "stretches Ba–S"}]}, "ground_state": {"method": "r²SCAN+rVV10", "program": "dft", "energy_above_hull_meV_per_atom": 96, "magnetic_order": "none"}, "notes_on_the_results": {"notes": ["The Born charges, as means over directions and each element's atoms, are 2.58 for Ba, −3.54 for Bi and −3.26 for S. A line's dipole needn't follow from the mean Born charges, since their principal values run from 2.03 to 3.21 for Ba.", "The lowest vibration at Γ, at 19i cm⁻¹, is too near zero to tell whether the crystal would distort.", "Spin–orbit coupling may invert the bands, and these values, which leave it out, could then be far off."]}, "run_times": {"this_property": ["r²SCAN+rVV10 finite-difference Γ-point phonons with their ground state, 2 runs (7 atoms): 39 s (72 k-points) and 49 s (288 k-points) on 16 vCPUs.", "r²SCAN DFPT permittivity and Born charges with their ground state (7 atoms, 72 k-points, 243-point k-mesh for the density and further k-points of its own for the field's response): 83 s on 16 vCPUs (Intel Xeon).", "Together these used 46 vCPU-minutes."]}}